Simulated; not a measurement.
{"material": "P4₁2₁2 Ti₅Si₄(001) on I-43d Cu₁₅Si₄(100)", "family": "joints between two conductors", "design": {"substrate": "Cu15Si4", "film": "Ti5Si4", "fit": 1}, "method": "One abrupt interface between two stoichiometric slabs in vacuum, at 0 K, with the film strained to the substrate. Indices are on the axes of each space group's standard setting. Each crystal was relaxed beforehand in r²SCAN+rVV10 in VASP. The learned potential PET-MAD ranked its faces and endings, and with D3 chose the arrangement, and but for magnetic metals and some other magnets set the film's thinning and inner displacements and each slab's far face, which DFT holds as they are. r²SCAN+rVV10 in our DFT code (PAW, 480 eV, dipole correction) relaxed up to 6 Å on each side of the interface, and the same atoms of each slab alone, for up to three pairs of endings. The values are those of the pair with the highest work of separation less the cost of its two cuts, which is the potential's less what the bare slabs gain in DFT.", "check_against_measurements": {"summary": "The works were compared with published values for 30 pairs. The 6 pairs of solid elements, whose values rest on estimated surface energies, were 0.27 J/m² off (root mean square), but the 24 of a metal on a carbide, nitride or boride, mostly measured as liquid drops and then raised by 28% (the median by which the solid metals' calculated surface energies exceed their liquids' measured surface tensions), were 1.3 J/m² too high on average, and their differences hardly beat predicting none (1.15 against 1.26 J/m²). The work functions of 41 faces, nearly all of elements, were 0.31 eV off, and 0.11 eV too low on average. Works between other compounds, and the distance, are unchecked. About a fifth of the library was added after this comparison: most of its magnets, ordered alloys and semimetals, every crystal of over 24 atoms, and those with Pr, Nd or a noble gas.", "properties": {"work of separation": {"bar": "missed, with an error in a change of 1.18 J/m², against a bar of 0.45 and 1.44 for predicting no change", "least_change_taken_as_resolved": "1.45 J/m²"}, "contact potential": {"bar": "missed, with an error in a change of 0.41 eV, against a bar of 0.30 and 0.82 for predicting no change", "least_change_taken_as_resolved": "0.45 eV"}}}, "warnings": ["Only those faces of Cu₁₅Si₄ that have small cells were tried, so it may have one of lower energy.", "Only those faces of Ti₅Si₄ that have small cells were tried, so it may have one of lower energy.", "Nothing tests how far the two crystals would react in time, or whether this interface could be grown. Other faces, endings or oxygen contents can give very different values."], "caution": "Some of these results are doubtful; see the notes after them.", "substrate": {"formula": "Cu15Si4", "space_group": "I-43d", "lattice_lengths_A": [9.591, 9.591, 9.591], "face": "(100)", "cells_in_the_ending": 1, "outer_planes_before_relaxing": "Cu, Cu₂Si₂ at 0.4 Å, Cu₄ at 1.0 Å, Cu₃ at 1.3 Å (the cut goes through a plane of Cu₂, and leaves it partly filled, with Cu)", "on_the_relaxed_bare_face": "each element's outermost atom lies at a depth of 0.0 Å for Cu and 0.1 Å for Si", "bare_work_function_eV": 4.72}, "film": {"formula": "Ti5Si4", "space_group": "P4_12_12", "lattice_lengths_A": [6.679, 6.679, 12.144], "face": "(001)", "cells_in_the_ending": 1, "outer_planes_before_relaxing": "Ti, Ti at 0.4 Å, Si₂ at 0.9 Å, Ti₂ at 1.5 Å", "on_the_relaxed_bare_face": "each element's outermost atom lies at a depth of 0.0 Å for Ti and 0.4 Å for Si", "note": "The lattice lengths are the unstrained crystal's, and the bare levels the strained film's.", "bare_work_function_eV": 3.64}, "fit": "2 cells of Ti₅Si₄(001) on 1 of Cu₁₅Si₄(100), with [110] along [001], in 92.0 Å² and 167 atoms; the film is strained by +1.6% and +1.6% in the plane and −0.6% along its normal", "values": {"work_of_separation_J_per_m2": 3.48, "shortest_distance_across_A": 2.33, "contact_potential_eV": -1.08}, "standard_errors": {"work_of_separation_J_per_m2": 0.03, "contact_potential_eV": 0.01, "shortest_distance_across_A": 0.02}, "definitions": {"work_of_separation_J_per_m2": "The energy to part the interface into two relaxed slabs, with the film still strained.", "shortest_distance_across_A": "The shortest distance between an atom of the substrate and one of the film.", "contact_potential_eV": "The film's work function less the substrate's, on the bare faces that join.", "standard_errors": "Rough allowances for tied endings, a field in a slab, charge in r²SCAN's bands or a semimetal's gap on the k-mesh. They aren't statistical, and leave out the method's own error."}, "search": ["the learned potential PET-MAD, with D3's dispersion, relaxed 96 placings of 9 pairs of endings, and has a work of separation of 3.92 J/m² for this one", "Cu₁₅Si₄ ends, before relaxing and in one cell of its face, in Cu, Cu₂Si₂ at 0.4 Å, Cu₄ at 1.0 Å, Cu₃ at 1.3 Å (the cut goes through a plane of Cu₂, and leaves it partly filled, with Cu)", "Ti₅Si₄ ends, before relaxing and in one cell of its face, in Ti, Ti at 0.4 Å, Si₂ at 0.9 Å, Ti₂ at 1.5 Å", "Ti₅Si₄ is chiral, and the search may have laid it in either hand"], "other_endings": ["in the same DFT with Cu₁₅Si₄ ending in Cu₂, Cu₂Si₂ at 0.4 Å, Cu₄ at 1.0 Å, Cu₃ at 1.3 Å, which ranks 0.08 J/m² behind: contact potential −1.06 eV and work of separation 3.41 J/m², with a bare work function of 4.71 eV for Cu₁₅Si₄ and Si–Cu nearest across (its joined cell's furthest atom, of Cu, moved 1.91 Å; less sure, for a rearranged joined cell and a slab that may have changed form)", "in the same DFT with Cu₁₅Si₄ ending in Cu₂Si₂, Cu₄ at 0.6 Å, Cu₃ at 0.9 Å, Cu₂ at 1.2 Å, which ranks 0.12 J/m² behind: contact potential −1.11 eV and work of separation 3.38 J/m², with a bare work function of 4.75 eV for Cu₁₅Si₄ and Si–Cu nearest across (its joined cell's furthest atom, of Cu, moved 2.06 Å; less sure, for a rearranged joined cell and the start of a reaction or of mixing)", "another pair of endings ties with the first, in this ranking or in the potential's alone, so its values could have come first"], "bonding": "shortest distance across 2.33 Å (Si–Cu, the film's atom first); contacts within 1.17 times their covalent radii and 0.7 Å of both atoms' shortest: Si–Cu 14.1 per nm² at 2.33–2.69 Å, Ti–Si 8.7 per nm² at 2.49–3.11 Å, Ti–Cu 31.5 per nm² at 2.51–3.34 Å", "structure": {"cell_A": [[9.591, 0.0, 0.0], [0.0, 9.591, 0.0], [0.0, 0.0, 38.4]], "symbols": "Cu Cu Cu Si Si Cu Cu Cu Cu Cu Cu Cu Cu Cu Si Si Cu Cu Cu Cu Cu Cu Si Si Cu Cu Cu Cu Cu Cu Cu Cu Cu Si Si Cu Cu Cu Cu Cu Cu Si Si Cu Cu Cu Cu Cu Cu Cu Cu Cu Si Si Cu Cu Cu Cu Cu Cu Si Si Cu Cu Cu Cu Cu Cu Cu Cu Cu Si Si Cu Cu Cu Cu Cu Cu Si Si Cu Cu Cu Cu Cu Cu Cu Cu Cu Si Si Cu Cu Cu Ti Si Si Ti Ti Si Si Ti Ti Ti Si Si Ti Ti Si Si Ti Ti Ti Si Si Ti Ti Si Si Ti Ti Ti Si Si Ti Ti Si Si Ti Ti Ti Si Si Ti Ti Si Si Ti Ti Ti Si Si Ti Ti Si Si Ti Ti Ti Si Si Ti Ti Si Si Ti Ti Ti Si Si Ti Ti Si Si Ti Ti", "substrate_atoms": 95, "positions_from_the_learned_potential_A": [[0.24, 6.0, 7.54], [1.52, 3.87, 7.68], [3.42, 5.87, 7.69], [2.89, 1.9, 7.69], [1.84, 7.7, 7.74], [1.17, 0.41, 8.14], [3.64, 9.23, 8.02], [5.71, 7.58, 8.41], [8.75, 2.04, 8.42], [7.12, 0.1, 8.41], [9.09, 8.13, 8.43], [5.13, 1.66, 8.58], [6.84, 3.48, 8.83], [7.59, 6.08, 8.66], [5.29, 5.31, 9.12], [9.19, 4.34, 9.1], [1.74, 5.75, 9.39], [3.55, 3.7, 9.02], [3.6, 7.34, 9.64], [1.28, 2.46, 9.66], [1.46, 8.46, 10.05], [3.22, 1.06, 10.04], [5.21, 9.23, 10.0], [9.12, 0.4, 10.02], [6.82, 1.41, 10.41], [7.51, 8.19, 10.34], [5.21, 3.33, 10.75], [9.26, 6.4, 10.58], [7.25, 4.89, 10.78], [5.58, 6.82, 10.99], [8.77, 2.78, 10.94], [0.99, 4.43, 11.22], [3.67, 5.18, 11.08], [2.82, 2.86, 11.56], [1.99, 6.77, 11.61], [3.5, 8.79, 11.65], [1.27, 0.83, 11.62], [4.82, 1.22, 11.97], [9.53, 8.39, 11.99], [6.15, 8.78, 12.33], [8.25, 0.84, 12.34], [7.63, 6.78, 12.4], [6.78, 2.83, 12.43], [5.87, 5.17, 12.81], [8.51, 4.42, 12.81], [0.84, 2.77, 13.05], [3.96, 6.82, 13.05], [2.4, 4.8, 13.17], [4.42, 3.24, 13.29], [0.37, 6.35, 13.29], [2.01, 8.29, 13.56], [2.75, 1.29, 13.56], [0.38, 0.4, 13.94], [4.42, 9.2, 13.9], [6.31, 1.09, 13.99], [7.94, 8.57, 14.07], [8.37, 2.34, 14.35], [5.92, 7.17, 14.49], [6.41, 3.77, 14.72], [8.01, 5.95, 14.63], [0.31, 4.33, 14.78], [4.41, 5.25, 14.86], [1.9, 5.95, 15.29], [2.82, 3.47, 15.14], [0.3, 7.91, 15.41], [4.38, 1.49, 15.45], [2.15, 0.02, 15.68], [0.87, 2.08, 15.6], [3.7, 7.6, 15.41], [5.99, 9.29, 16.01], [8.62, 0.4, 16.05], [7.56, 7.58, 16.4], [6.68, 1.99, 16.22], [8.57, 3.33, 16.63], [5.31, 7.19, 17.14], [9.27, 5.8, 16.72], [4.73, 3.67, 16.72], [1.54, 4.02, 17.12], [3.37, 5.68, 17.23], [2.75, 1.93, 17.09], [2.05, 7.61, 17.06], [1.57, 9.38, 18.43], [3.83, 9.23, 17.47], [7.71, 1.15, 18.2], [6.02, 8.91, 18.54], [8.02, 9.02, 19.87], [9.2, 8.18, 17.85], [5.22, 1.59, 18.04], [6.74, 3.55, 18.26], [6.74, 5.32, 16.61], [5.24, 5.36, 18.55], [9.37, 4.29, 18.65], [1.28, 6.08, 18.58], [3.19, 4.47, 19.62], [0.52, 1.96, 18.29], [3.27, 4.33, 30.76], [0.63, 4.35, 30.86], [1.04, 9.13, 30.46], [0.86, 1.98, 30.04], [0.83, 6.7, 29.98], [3.22, 6.35, 29.34], [8.01, 7.12, 29.27], [8.05, 4.35, 28.99], [1.58, 4.34, 28.47], [4.62, 4.34, 28.03], [4.71, 7.24, 27.71], [9.49, 6.27, 27.57], [2.28, 6.68, 26.99], [2.25, 1.92, 26.93], [1.88, 9.12, 26.43], [2.77, 4.33, 26.21], [9.53, 4.32, 25.86], [4.7, 5.99, 25.47], [9.52, 7.68, 25.09], [2.78, 7.66, 24.69], [1.87, 2.86, 24.52], [2.26, 0.47, 23.98], [2.27, 5.32, 23.94], [9.48, 5.7, 23.41], [4.69, 4.77, 23.25], [4.67, 7.67, 22.86], [1.55, 7.66, 22.4], [8.05, 7.58, 22.13], [8.01, 4.87, 21.69], [3.22, 5.79, 21.62], [0.82, 5.3, 21.01], [0.82, 0.49, 20.87], [1.2, 2.91, 20.41], [0.36, 7.66, 20.09], [3.32, 7.57, 19.73], [7.77, 6.22, 19.18], [8.06, 9.12, 30.76], [5.42, 9.14, 30.86], [5.84, 4.34, 30.46], [5.66, 6.78, 30.04], [5.63, 1.91, 29.98], [8.01, 1.56, 29.34], [3.22, 2.33, 29.27], [3.25, 9.15, 28.99], [6.38, 9.14, 28.47], [9.41, 9.14, 28.03], [9.5, 2.45, 27.71], [4.69, 1.48, 27.57], [7.07, 1.88, 26.99], [7.05, 6.71, 26.93], [6.68, 4.32, 26.43], [7.57, 9.12, 26.21], [4.73, 9.12, 25.86], [9.49, 1.19, 25.47], [4.72, 2.89, 25.09], [7.58, 2.87, 24.7], [6.66, 7.66, 24.53], [7.04, 5.28, 24.02], [7.05, 0.52, 23.98], [4.68, 0.91, 23.32], [9.51, 9.54, 23.25], [9.47, 2.87, 22.86], [6.34, 2.86, 22.42], [3.24, 2.87, 22.04], [3.22, 9.56, 21.59], [7.99, 0.88, 21.72], [5.63, 0.54, 20.85], [5.67, 5.26, 20.98], [6.0, 7.67, 20.51], [5.18, 2.92, 20.05], [8.12, 2.83, 20.22], [3.14, 1.41, 19.52]], "relaxed_positions_A": [[0.24, 6.0, 7.54], [1.52, 3.87, 7.68], [3.42, 5.87, 7.69], [2.89, 1.9, 7.69], [1.84, 7.7, 7.74], [1.17, 0.41, 8.14], [3.64, 9.23, 8.02], [5.71, 7.58, 8.41], [8.75, 2.04, 8.42], [7.12, 0.1, 8.41], [9.09, 8.13, 8.43], [5.13, 1.66, 8.58], [6.84, 3.48, 8.83], [7.59, 6.08, 8.66], [5.29, 5.31, 9.12], [9.19, 4.34, 9.1], [1.74, 5.75, 9.39], [3.55, 3.7, 9.02], [3.6, 7.34, 9.64], [1.28, 2.46, 9.66], [1.46, 8.46, 10.05], [3.22, 1.06, 10.04], [5.21, 9.23, 10.0], [9.12, 0.4, 10.02], [6.82, 1.41, 10.41], [7.51, 8.19, 10.34], [5.21, 3.33, 10.75], [9.26, 6.4, 10.58], [7.25, 4.89, 10.78], [5.58, 6.82, 10.99], [8.77, 2.78, 10.94], [0.99, 4.43, 11.22], [3.67, 5.18, 11.08], [2.82, 2.86, 11.56], [1.99, 6.77, 11.61], [3.5, 8.79, 11.65], [1.27, 0.83, 11.62], [4.82, 1.22, 11.97], [9.53, 8.39, 11.99], [6.15, 8.78, 12.33], [8.25, 0.84, 12.34], [7.63, 6.78, 12.4], [6.78, 2.83, 12.43], [5.87, 5.17, 12.81], [8.51, 4.42, 12.81], [0.84, 2.77, 13.05], [3.96, 6.82, 13.05], [2.4, 4.8, 13.17], [4.42, 3.24, 13.29], [0.37, 6.35, 13.29], [2.01, 8.27, 13.58], [2.75, 1.3, 13.56], [0.4, 0.41, 13.94], [4.4, 9.2, 13.92], [6.31, 1.08, 13.99], [7.96, 8.56, 14.05], [8.38, 2.34, 14.36], [5.94, 7.18, 14.49], [6.4, 3.75, 14.72], [8.02, 5.96, 14.65], [0.33, 4.33, 14.79], [4.42, 5.25, 14.86], [1.92, 5.97, 15.3], [2.81, 3.48, 15.15], [0.31, 7.92, 15.43], [4.37, 1.5, 15.46], [2.19, 0.02, 15.68], [0.87, 2.06, 15.64], [3.73, 7.6, 15.46], [5.97, 9.28, 16.03], [8.58, 0.39, 16.01], [7.56, 7.58, 16.43], [6.66, 1.99, 16.23], [8.59, 3.31, 16.66], [5.33, 7.19, 17.2], [9.25, 5.8, 16.74], [4.72, 3.66, 16.73], [1.51, 4.04, 17.12], [3.37, 5.69, 17.29], [2.75, 1.93, 17.13], [2.04, 7.63, 17.08], [1.57, 9.38, 18.45], [3.85, 9.23, 17.53], [7.77, 1.18, 18.17], [6.07, 8.94, 18.56], [8.05, 9.08, 19.89], [9.2, 8.2, 17.87], [5.25, 1.61, 18.11], [6.77, 3.57, 18.27], [6.7, 5.31, 16.59], [5.24, 5.34, 18.59], [9.4, 4.29, 18.68], [1.26, 6.1, 18.62], [3.17, 4.49, 19.68], [0.57, 2.0, 18.36], [3.26, 4.33, 30.83], [0.62, 4.36, 30.93], [1.04, 9.14, 30.52], [0.86, 1.99, 30.1], [0.83, 6.71, 30.04], [3.21, 6.36, 29.4], [8.01, 7.13, 29.33], [8.04, 4.36, 29.05], [1.58, 4.35, 28.53], [4.61, 4.35, 28.1], [4.7, 7.25, 27.78], [9.48, 6.28, 27.64], [2.27, 6.69, 27.05], [2.25, 1.93, 27.0], [1.87, 9.13, 26.49], [2.77, 4.34, 26.28], [9.52, 4.33, 25.92], [4.69, 5.99, 25.54], [9.52, 7.69, 25.15], [2.78, 7.67, 24.75], [1.86, 2.87, 24.58], [2.27, 0.48, 24.03], [2.27, 5.31, 23.99], [9.48, 5.71, 23.47], [4.68, 4.78, 23.31], [4.68, 7.67, 22.89], [1.55, 7.67, 22.47], [8.05, 7.62, 22.18], [8.0, 4.91, 21.73], [3.21, 5.78, 21.68], [0.81, 5.32, 21.06], [0.83, 0.49, 20.94], [1.19, 2.93, 20.5], [0.36, 7.68, 20.14], [3.28, 7.58, 19.8], [7.77, 6.21, 19.21], [8.06, 9.13, 30.83], [5.42, 9.15, 30.93], [5.83, 4.34, 30.52], [5.65, 6.78, 30.1], [5.62, 1.91, 30.04], [8.01, 1.57, 29.4], [3.21, 2.33, 29.33], [3.25, 9.15, 29.05], [6.37, 9.14, 28.53], [9.41, 9.14, 28.1], [9.5, 2.45, 27.78], [4.69, 1.49, 27.64], [7.07, 1.89, 27.05], [7.04, 6.72, 27.0], [6.67, 4.33, 26.49], [7.56, 9.13, 26.28], [4.73, 9.12, 25.92], [9.49, 1.2, 25.54], [4.72, 2.89, 25.15], [7.57, 2.89, 24.76], [6.65, 7.67, 24.58], [7.04, 5.28, 24.06], [7.06, 0.53, 24.04], [4.68, 0.92, 23.39], [9.51, 9.57, 23.31], [9.45, 2.87, 22.9], [6.34, 2.87, 22.48], [3.23, 2.89, 22.09], [3.23, 9.57, 21.66], [7.99, 0.87, 21.76], [5.63, 0.55, 20.9], [5.66, 5.28, 21.04], [6.01, 7.69, 20.54], [5.18, 2.95, 20.11], [8.12, 2.84, 20.25], [3.14, 1.41, 19.56]], "largest_force_eV_per_A": 0.017}, "notes_on_the_results": {"warnings": ["The joined cell has rearranged, moving an atom of Cu in Cu₁₅Si₄ by 2.2 Å, and another search could end elsewhere.", "The crystals have begun to react or mix, and the values include that. These atoms have lost at least half of their shortest bonds to their own crystal, and are bonded to the other: 1 Cu of Cu₁₅Si₄ (from Cu to Si)."]}, "run_times": ["structure search with the learned potential PET-MAD and D3 (167 atoms): 1,509 s on 16 vCPUs (AMD EPYC).", "r²SCAN+rVV10 relaxation of a slab in our DFT code, 7 runs (72 to 167 atoms): 86 to 410 s each on 16 vCPUs (AMD EPYC, Intel Xeon).", "r²SCAN+rVV10 single point of a slab in our DFT code, 7 runs (72 to 167 atoms): 81 to 756 s each on 16 vCPUs (AMD EPYC, Intel Xeon)."]}